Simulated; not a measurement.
{"formula": "LaPtZn", "space_group": "Pnma", "property": "Bader charges", "method": {"name": "r²SCAN, with Bader's analysis of the density", "program": "our DFT code", "known_error": "In our tests on over 100 crystals, our DFT code's and VASP's mean charges of an element differed by 0.01 e in the median, and by about 0.3 e at most, in perchlorates, where our DFT code's match a calculation with all the electrons."}, "notes": ["A Bader charge is not an oxidation state: in a salt it's usually smaller, and in an alloy it also counts how the atoms share the space.", "Our own script averages the atoms' charges, and gives any maximum of the density on a bond between two like atoms of a non-metal or metalloid to those atoms.", "Electrons between the atoms, as in an electride, count as an atom's unless the density has a maximum there.", "The values leave out spin–orbit coupling."], "structure": {"cell": {"a": 7.199, "b": 4.356, "c": 8.205}, "sites": [["La", "4c", 0.0357, 0.25, 0.1924], ["Pt", "4c", 0.2665, 0.25, 0.8891], ["Zn", "4c", 0.1446, 0.25, 0.5669]], "relaxed_in": "r²SCAN", "starting_structure": "a calculated one from the Alexandria database"}, "values": {"mean_charges_e": {"La": 1.49, "Pt": -1.56, "Zn": 0.06}, "mean_basin_volumes_Å3": {"La": 21.3, "Pt": 27.0, "Zn": 16.1}}, "ground_state": {"method": "r²SCAN", "program": "our DFT code", "energy_above_hull_meV_per_atom": 0, "magnetic_order": "none"}, "run_times": {"this_property": ["Our DFT code, r²SCAN single point with Bader charges (12 atoms, 360 k-points): 23 s on 16 vCPUs (Intel Xeon)."]}}